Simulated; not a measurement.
{"formula": "SrV6O11", "space_group": "P6_3/mmc", "property": "surface energy and work function", "of": {"face": "(1 0 -1 1)", "terminations": ["half a plane of O, with V at 0.44 Å beneath it as cut", "half a plane of O, with V at 0.48 Å and VO4 at 0.76 Å beneath it as cut"]}, "method": {"name": "r²SCAN on a slab", "program": "dft", "known_error": "In our r²SCAN tests on four faces of Fe and Ni, work functions were 0.25 to 1.0 eV too low, and Fe's mean surface energy matched measurement; other magnets' are untested."}, "notes": ["Those differ slightly, which adds to the error of any difference between the runs, and can by itself fail a check.", "The slab was started in the crystal's magnetic order, and no other was tried at the face.", "The surface stress is rough: in our test on one face of a metal, it went from 0.8 to 1.9 N/m with the mesh and the thickness.", "The moments are sizes, for each element's outermost atoms, however deep those lie. Each is within a sphere whose radius is about 0.4 of its atom's shortest bond, so a change in that bond at the face changes the value by that alone.", "The cut leaves half of one plane on each side, and a face that ends in a whole plane can have very different values.", "The cut breaks 17.3 V–O (1.83 to 2.02 Å) and 7.4 Sr–O (2.73 to 2.90 Å) bonds per nm², for the two new faces together.", "The slab's two sides differ, so its energy and stress are their means, and any pair of numbers is in the order of the terminations.", "The slab's atoms weren't shaken in DFT, so any distortion that orders the orbitals at the face may have been missed. In our tests with a U on six faces whose ions have a choice of orbitals, shaking lowered two surface energies, by 12 and 23%.", "The slab is bare and stoichiometric. A learned potential (PET-OMat) chose its cut and starting positions, from which r²SCAN relaxed it, with its middle held. A reconstruction may have been missed, and no other thickness was tried.", "The remaining notes are on the crystal's structure and ground state.", "Without a U, r²SCAN can turn an insulating oxide or halide with moments into a metal.", "r²SCAN can give a metal moments that are too large, or that the real one lacks, and can choose the wrong order."], "caution": "Some of these results are doubtful; see the notes after them.", "values": {"mean_surface_energy_J_per_m2": 1.35, "work_function_eV": [3.71, 4.44], "mean_tensile_surface_stress_averaged_over_directions_N_per_m": -0.2, "outer_atoms_move_out_from_slab_middle_A": [{"O": {"least": -0.08, "greatest": 0.04}}, {"O": -0.16}], "moment_within_spheres_of_topmost_atoms_μB": [{"V": 0.9}, {"V": 0.9}], "their_moment_within_spheres_in_the_crystal_μB": [{"V": 1.34}, {"V": 1.34}]}, "structure": {"cell": {"a": 5.785, "c": 13.054}, "sites": [["Sr", "2c", "1/3", "2/3", 0.25], ["V", "2d", "1/3", "2/3", 0.75], ["V", "4e", 0, 0, 0.1474], ["V", "6g", 0.5, 0, 0], ["O", "4f", "1/3", "2/3", 0.5864], ["O", "6h", 0.8495, 0.699, 0.25], ["O", "12k", 0.1721, 0.3442, 0.0811]], "relaxed_in": "r²SCAN", "starting_structure": "a calculated one from the Materials Project", "slab": {"atoms": 108, "thickness_A": 14.0, "surface_cell": {"a": 5.78, "b": 14.28, "gamma": 78.3}}}, "ground_state": {"method": "r²SCAN", "program": "dft", "energy_above_hull_meV_per_atom": 0, "magnetic_order": "ferromagnetic"}, "notes_on_the_results": {"notes": ["Relaxing forms new V–O bonds of 1.90 Å in place of severed ones.", "It moves O atoms by up to 2.4 Å, so the values are of a face that has rearranged, and may no longer end as it was cut.", "In r²SCAN+U (U = 1 eV on V) the crystal is a metal. Here it's relaxed and cut without the U, which our slabs keep only for closed shells, or for magnets with a clear gap. The slab's d or f electrons may still have settled in other orbitals than the crystal's, which isn't checked directly.", "Another cut of this face gives 1.42 J/m², as the mean of its two sides.", "The remaining notes are on the crystal's structure and ground state.", "Learned potentials relaxed some other structures of this formula and put them higher, and DFT didn't calculate them, so one may still be lower.", "The V ions lie on a symmetry axis and, by a rough count from the net moment, may have their d level partly filled, and no run started from a Jahn–Teller distortion that alternates from ion to ion. So r²SCAN could have missed a gap that needs such a distortion, or an order of the orbitals or charges."]}, "run_times": {"this_property": ["The learned potential PET-OMat, first guess at the structure, which DFT may not use (36 atoms): 9 s on 4 vCPUs (Intel Xeon).", "The learned potential PET-OMat, screening and relaxations of candidate slabs, 6 runs: from 8 s (at most 96 atoms) to 7.3 min (at most 163 atoms, 7 faces) on 16 vCPUs (Intel Xeon), summing to 15 min.", "r²SCAN relaxation in a fixed cell, 3 runs (spin-polarised, cell with vacuum): from 86 s (36 atoms, 49 k-points, 8 steps) to 8.2 min (108 atoms, 21 k-points, 8 steps) on 16 vCPUs (AMD EPYC), summing to 17 min.", "r²SCAN single point, 6 runs (spin-polarised): from 36 s (36 atoms, 500 k-points) to 8.6 min (108 atoms, 50 k-points, cell with vacuum) on 16 vCPUs (AMD EPYC), summing to 26 min.", "r²SCAN single point, 2 runs (108 atoms, 40 k-points, spin-polarised, cell with vacuum): 7.5 to 11 min each on 32 vCPUs (AMD EPYC).", "r²SCAN relaxation in a fixed cell, unfinished (108 atoms, 21 k-points, spin-polarised, cell with vacuum): 10 h on 16 vCPUs (AMD EPYC).", "r²SCAN relaxation in a fixed cell, 2 runs (108 atoms, 21 k-points, spin-polarised, cell with vacuum): 7.3 h (13 steps) and 9.2 h (18 steps) on 16 vCPUs (AMD EPYC).", "Together these used 450 vCPU-hours.", "These runs were for 6 cuts of its faces together."]}}